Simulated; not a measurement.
{"formula": "Ba(AsF6)2", "space_group": "Pm-3m", "property": "relaxed structure and formation energy", "method": {"name": "r²SCAN", "program": "dft", "known_error": "On oxides and halides in our tests, it missed measured formation enthalpies by 0.07 eV per atom and volumes by 1% on average. Its competing phases and elements may have used any of our builds. Put on one zero, their energies agreed within 0.13 meV per atom in nine of ten, but about one magnetic run in fifty ended in another state."}, "notes": ["The hull is built from a list of measured and predicted phases of these elements, in the same method. Most of those were relaxed by a learned potential and then loosely by DFT, which in a few left the potential's cell as it was.", "A label such as Ba1 counts that element's sites, in the structure's order.", "The formation energy is relative to bcc Ba, black As (not its usual form) and F₂ molecules.", "The relaxed crystal is itself among the listed phases, one from the Materials Project.", "The gap of a halide in r²SCAN is typically 25 to 35% too narrow, by our tests."], "caution": "Some of these results are doubtful; see the notes after them.", "structure": {"cell": {"a": 10.106}, "sites": [["Ba", "1a", 0, 0, 0], ["Ba", "3d", 0.5, 0, 0], ["As", "8g", 0.2492, 0.2492, 0.2492], ["F", "24m", 0.1292, 0.1292, 0.2983], ["F", "24m", 0.3586, 0.3586, 0.1833]], "relaxed_in": "r²SCAN", "before_relaxation": {"source": "a calculated one from the Materials Project", "space_group": "Pm-3m", "cell": {"a": 10.072}, "sites": [["Ba", "1a", 0, 0, 0], ["Ba", "3d", 0.5, 0, 0], ["As", "8g", 0.25, 0.25, 0.25], ["F", "24m", 0.1294, 0.1294, 0.299], ["F", "24m", 0.3602, 0.3602, 0.1836]]}}, "values": {"formation_energy_eV_per_atom": -2.678, "energy_above_hull_meV_per_atom": 57, "cohesive_energy_eV_per_atom": 3.9, "band_gap_eV": 6.14, "gap_is_direct": true, "least_direct_gap_eV": 6.14, "density_g_per_cm3": 3.32, "volume_Å3_per_atom": 17.2, "magnetic_order": "none", "dimensions_of_bonding": 3, "is_polar": false, "nearest_neighbours_Å": {"As–F": 1.7, "Ba–F": 2.75}, "neighbours": {"Ba1": "24 F at 3.53 Å", "Ba2": "8 F at 2.75 Å", "As": "6 F (3 at 1.70 and 3 at 1.79 Å) [AsF₆ octahedron, angles 85 to 95°]", "F1": "1 As at 1.79 Å and 2 Ba at 2.75 and 3.53 Å", "F2": "1 As at 1.70 Å"}, "lowest_mixture_of_other_formulas": [{"formula": "Ba(AsF6)F", "space_group": "P-1", "share_of_atoms": 0.6, "formation_energy_eV_per_atom": -3.012, "structure_is_by_analogy": true}, {"formula": "AsF5", "space_group": "P6_3/mmc", "share_of_atoms": 0.4, "formation_energy_eV_per_atom": -2.216, "structure_is_from": "the Materials Project"}], "energy_above_that_mixture_meV_per_atom": 16}, "notes_on_the_results": {"notes": ["A learned potential took the relaxation's first steps, and DFT finished it. Its relaxation looked for no distortion of lower symmetry, except any that an order of spins or orbitals brings. A separate calculation of its harmonic phonons, in the same method, gave an imaginary mode. That may mean that the crystal would distort at 0 K. These values are for the structure as given.", "Through its 24 F, Ba1 shares faces with 6 Ba and 8 As. Through its 8 F, Ba2 shares faces with 2 Ba, and corners with 8 As. Through its 6 F, As shares a face with 1 Ba, and corners with 3 Ba.", "The crystal lies 57 meV per atom above another structure of this formula, one built by analogy with a form of BaSb₂F₁₂, in space group C2. That structure has a formation energy of −2.735 eV per atom and 15.0 Å³ per atom, and is listed with 15 atoms in its primitive cell. On its own mesh of k-points, that structure's gap is 6.5 eV in r²SCAN.", "No moments survive from a start with parallel spins.", "The band gap is direct, at Γ."]}, "run_times": {"relaxation_and_ground_state": ["The learned potential PET-MAD, first guess at the structure, which DFT may not use (60 atoms): 21 s on 4 vCPUs (AMD EPYC).", "r²SCAN single point (60 atoms, 3×3×3 k-mesh, spin-polarised): 11 s on 16 vCPUs (AMD EPYC).", "r²SCAN relaxation (60 atoms, 3×3×3 k-mesh, 5 steps): 12 s on 16 vCPUs (AMD EPYC).", "r²SCAN relaxation (60 atoms, 54 k-points, 2 steps): 4 s on one H100 GPU.", "r²SCAN single point with band energies (60 atoms, 3×3×3 k-mesh, bands at 16 k-points): 4 s on one H100 GPU.", "r²SCAN single point with band energies (60 atoms, 3×3×3 k-mesh, bands at 2 k-points): 44 s on 4 vCPUs (Intel Xeon Platinum 8488C).", "Together these used 10 vCPU-minutes and 8 s of an H100."]}}